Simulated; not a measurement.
{"formula": "K7SrLu2B15O30", "space_group": "R32", "property": "elastic stiffness", "method": {"name": "r²SCAN, from the stresses under strains of about 1% with the atoms relaxed, at 0 K", "program": "dft", "known_error": "In our tests of r²SCAN on semiconductors and insulators without moments, the bulk modulus was typically 6% from the measured one (167 crystals), and the shear modulus 4%, mostly too high (57)."}, "notes": ["The constants are the independent ones, in Voigt's notation, with x along a and y in the plane of a and b.", "The first three moduli are a polycrystal's, as Hill's means of Reuss's and Voigt's bounds, and they give the sound speeds and the Debye temperature. The hydrostatic bulk modulus is a single crystal's, in the limit of zero pressure. The minimum conductivity is Cahill's estimate of what vibrations alone would carry in the same solid fully disordered, at high temperature, and isn't the crystal's.", "An elastically stable crystal can still have unstable vibrations.", "The remaining notes are on the crystal's structure and ground state.", "The gap in r²SCAN is typically 20 to 30% too narrow, by our tests."], "caution": "Some of these results are doubtful; see the notes after them.", "values": {"bulk_modulus_GPa": 52.8, "shear_modulus_GPa": 19.3, "young_modulus_GPa": 51.6, "poisson_ratio": 0.34, "elastically_stable": true, "elastic_constants_GPa": {"C11": 76.1, "C12": 36.1, "C13": 42.1, "C33": 84.2, "C44": 36.9, "C14": 20.5}, "density_g_per_cm3": 2.99, "hydrostatic_bulk_modulus_GPa": 52.6, "bulk_modulus_bounds_GPa": [52.6, 53.0], "shear_modulus_bounds_GPa": [12.1, 26.5], "universal_anisotropy_index": 6.0, "bulk_over_shear_modulus": 2.74, "young_moduli_along_x_y_z_GPa": [27.7, 27.7, 52.6], "linear_compressibilities_along_x_y_z_per_TPa": [7.13, 7.13, 4.74], "longitudinal_sound_speed_km_per_s": 5.12, "transverse_sound_speed_km_per_s": 2.54, "mean_sound_speed_km_per_s": 2.85, "debye_temperature_K": 355, "minimum_lattice_thermal_conductivity_W_per_m_K": 0.99}, "structure": {"cell": {"a": 13.036, "c": 15.299}, "sites": [["K", "3a", 0, 0, 0], ["K", "9d", 0.5119, 0, 0], ["K", "9e", 0.537, 0, 0.5], ["Sr", "3b", 0, 0, 0.5], ["Lu", "6c", 0, 0, 0.2747], ["B", "9d", 0.2516, 0, 0], ["B", "18f", 0.0799, 0.5324, 0.2816], ["B", "18f", 0.0978, 0.2266, 0.1343], ["O", "18f", 0.0031, 0.1871, 0.0781], ["O", "18f", 0.0064, 0.5298, 0.2134], ["O", "18f", 0.0361, 0.4388, 0.3392], ["O", "18f", 0.042, 0.8983, 0.6229], ["O", "18f", 0.0608, 0.8987, 0.2007]], "relaxed_in": "r²SCAN", "starting_structure": "a measured one from the Crystallography Open Database"}, "ground_state": {"method": "r²SCAN", "program": "dft", "energy_above_hull_meV_per_atom": 0, "magnetic_order": "none"}, "notes_on_the_results": {"notes": ["The crystal is so anisotropic that its polycrystal's shear modulus, and what follows from that, is only a rough guide."]}, "run_times": {"this_property": ["r²SCAN relaxation in a fixed cell for the elastic constants, 5 runs (55 atoms, 32 k-points): from 48 s (5 steps) to 2.1 min (6 steps) on 16 vCPUs, summing to 5.5 min."]}}